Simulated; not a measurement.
{"formula": "Cd2ScNbO6", "space_group": "P2_1/c", "property": "Bader charges", "method": {"name": "r²SCAN, with Bader's analysis of the density", "program": "our DFT code", "known_error": "In our tests on over 100 crystals, our DFT code's and VASP's mean charges of an element differed by 0.01 e in the median, and by about 0.3 e at most, in perchlorates, where our DFT code's match a calculation with all the electrons."}, "notes": ["A Bader charge is not an oxidation state: in a salt it's usually smaller, and in an alloy it also counts how the atoms share the space.", "Our own script averages the atoms' charges, and gives any maximum of the density on a bond between two like atoms of a non-metal or metalloid to those atoms.", "The remaining notes are on the crystal's structure and ground state.", "In a wide-gap oxide of Ti, V, Nb, Ta, Mo or W, the gap in r²SCAN is typically 0 to 15% below the measured edge of absorption, by our tests."], "structure": {"cell": {"a": 5.434, "b": 5.593, "c": 9.554, "beta": 124.52}, "sites": [["Cd", "4e", 0.2605, 0.0459, 0.7501], ["Sc", "2a", 0, 0, 0], ["Nb", "2d", 0.5, 0, 0.5], ["O", "4e", 0.1515, 0.044, 0.2572], ["O", "4e", 0.2541, 0.6893, 0.0536], ["O", "4e", 0.3746, 0.2031, 0.0588]], "relaxed_in": "r²SCAN", "starting_structure": "a calculated one from the Alexandria database"}, "values": {"mean_charges_e": {"Cd": 1.34, "Sc": 2.13, "Nb": 2.89, "O": -1.28}, "mean_basin_volumes_Å3": {"Cd": 13.9, "Sc": 8.2, "Nb": 8.8, "O": 12.5}}, "ground_state": {"method": "r²SCAN", "program": "our DFT code", "energy_above_hull_meV_per_atom": 5, "magnetic_order": "none"}, "run_times": {"this_property": ["Our DFT code, r²SCAN single point with Bader charges (20 atoms, 160 k-points): 14 s on 16 vCPUs (Intel Xeon)."]}}